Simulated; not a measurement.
{"formula": "Eu3WO6(BO3)", "space_group": "P6_3", "property": "electric field gradients and quadrupole couplings", "method": {"name": "r²SCAN", "program": "dft", "known_error": "In our tests on 74 crystals, none a known magnet or with a U, 83 quadrupole couplings lay typically 10% from the measured ones, but small ones can be far off, and in four salts with nearly degenerate d orbitals Fe's Mössbauer splittings were mostly 1.6 to 3 times too large."}, "notes": ["The gradients are for atoms at rest. Vzz is the tensor's principal value of largest size. A coupling is the size of eQVzz/h, for the isotope's tabulated quadrupole moment Q (Stone, IAEA, INDC(NDS)-0833, 2021). A site's number counts its element's sites in the structure's order.", "Spin–orbit coupling is left out, which can move the gradients at and beside Eu and W. In our tests it moved some heavy elements' by next to nothing, and Bi's in Bi₂Se₃ by over half.", "We haven't compared a gradient at W with measurement, so the known error doesn't cover it.", "The gradients are those of the magnetic state, whose order, uneven filling of the orbitals or slight distortion can give a site a gradient or an asymmetry that the structure's symmetry forbids. Where it makes a site's atoms differ, the largest is given. An NQR line leaves out the hyperfine field of that order, which would split it.", "The remaining notes are on the crystal's structure and ground state.", "r²SCAN puts Eu's filled 4f levels too high, which narrows the gap of a compound of divalent Eu or closes it, and its volume can be 5% too small. It also binds trivalent Eu too weakly, by about 0.6 eV for each Eu atom beyond its usual error, in our test against measurement.", "Beside the open 4f shell of trivalent Ce, Eu or Yb, the gap in r²SCAN usually opens at the 4f levels, and was 4 to 8 times too narrow in our tests on five oxides.", "r²SCAN can choose the wrong magnetic order, or give one to a crystal that really has none."], "caution": "Some of these results are doubtful; see the notes after them.", "structure": {"cell": {"a": 8.576, "c": 5.391}, "sites": [["Eu", "6c", 0.087, 0.365, 0], ["W", "2b", "1/3", "2/3", 0.5245], ["B", "2a", 0, 0, 0.1513], ["O", "6c", 0.0494, 0.1793, 0.6441], ["O", "6c", 0.1431, 0.6293, 0.7533], ["O", "6c", 0.176, 0.693, 0.3026]], "relaxed_in": "r²SCAN", "starting_structure": "a calculated one from the Materials Project"}, "values": {"sites": {"Eu": {"Vzz_1e21_V_per_m2": null}, "W": {"Vzz_1e21_V_per_m2": -42.0, "asymmetry": 0.0}, "B": {"Vzz_1e21_V_per_m2": 2.72, "asymmetry": 0.0, "Vzz_axis": "along c", "isotope": "11B", "quadrupole_coupling_size_MHz": 2.67, "highest_NQR_line_MHz": 1.34}, "O1": {"Vzz_1e21_V_per_m2": 4.15, "asymmetry": 0.92, "isotope": "17O", "quadrupole_coupling_size_MHz": 2.57, "highest_NQR_line_MHz": 0.688}, "O2": {"Vzz_1e21_V_per_m2": -3.06, "asymmetry": 0.74, "isotope": "17O", "quadrupole_coupling_size_MHz": 1.9, "highest_NQR_line_MHz": 0.524}, "O3": {"Vzz_1e21_V_per_m2": 3.19, "asymmetry": 0.81, "isotope": "17O", "quadrupole_coupling_size_MHz": 1.97, "highest_NQR_line_MHz": 0.538}}}, "ground_state": {"method": "r²SCAN", "program": "dft", "energy_above_hull_meV_per_atom": 14, "magnetic_order": "ferromagnetic", "kind_of_order_is_decided_in_this_method": false}, "notes_on_the_results": {"notes": ["In 10²¹ V/m², Vzz comes out as −9.24 (asymmetry 0.26) at Eu. That isn't given as a value, since the f shell isn't half full, and this calculation can't be relied on for which of its orbitals are filled.", "By Löwdin's projections, B's p orbital along the axis of Vzz holds 0.53 electrons, and the two across it 0.65 each on average. These counts move charge from anions to cations, so they compare only between sites with like neighbours, and to about 0.03 electron. In our tests an imbalance of under 0.2 electron followed the gradient poorly.", "Where the asymmetry is near 1, Vzz's sign and axis say little.", "The remaining notes are on the crystal's structure and ground state.", "Its Eu has a moment of about 6 μB, which marks it as trivalent, or nearly so. The real trivalent ion has no moment in its ground state, since its orbital moment, which is left out here, cancels its spin. r²SCAN also puts its one empty majority-spin 4f level at or just above the Fermi level, which closes any real gap or makes it far too narrow.", "The magnetic order is undecided, since the lowest states are too close to rank with confidence."]}, "run_times": {"this_property": ["r²SCAN single point with electric field gradients (28 atoms, 252 k-points, spin-polarised): 1.9 min on 16 vCPUs (AMD EPYC).", "r²SCAN single point (28 atoms, 252 k-points, spin-polarised): 2.9 min on 16 vCPUs (AMD EPYC).", "Together these used 76 vCPU-minutes."]}}